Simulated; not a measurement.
{"formula": "Ca3SiO5", "space_group": "R3m", "property": "lattice thermal conductivity", "of": {"temperature_K": 300}, "method": {"name": "harmonic phonons by finite displacements in r²SCAN", "program": "Our DFT code for the forces and phonopy 4.13 for the interpolation, with our own scripts for the force constants and sums", "known_error": "In our tests of r²SCAN, 11 of 136 crystals with a measured structure had an imaginary mode, and in 7 crystals whose lowest mode was at 20i to 73i cm⁻¹, VASP's lay within 9 cm⁻¹ of it."}, "notes": ["The remaining notes are on the crystal's structure and ground state.", "A crystal with this formula and space group has been made, but this one began from another, predicted structure, and needn't have the same arrangement of atoms.", "The gap in r²SCAN is typically 20 to 30% too narrow, by our tests."], "caution": "Some of these results are doubtful; see the notes after them.", "structure": {"cell": {"a": 7.098, "c": 25.669}, "sites": [["Ca", "9b", 0.1509, 0.8491, 0], ["Ca", "9b", 0.1728, 0.8272, 0.7697], ["Ca", "9b", 0.1739, 0.8261, 0.5475], ["Si", "3a", 0, 0, 0.2243], ["Si", "3a", 0, 0, 0.44], ["Si", "3a", 0, 0, 0.6598], ["O", "3a", 0, 0, 0.0568], ["O", "3a", 0, 0, 0.2891], ["O", "3a", 0, 0, 0.5028], ["O", "3a", 0, 0, 0.5968], ["O", "3a", 0, 0, 0.8099], ["O", "3a", 0, 0, 0.938], ["O", "9b", 0.1249, 0.8751, 0.6805], ["O", "9b", 0.2081, 0.7919, 0.0865], ["O", "9b", 0.2084, 0.7916, 0.8685]], "relaxed_in": "r²SCAN", "starting_structure": "a calculated one from the Materials Project"}, "values": {"conductivity_W_per_m_K": null}, "ground_state": {"method": "r²SCAN", "program": "our DFT code", "energy_above_hull_meV_per_atom": 64, "magnetic_order": "none"}, "notes_on_the_results": {"notes": ["No conductivity was calculated, since the Boltzmann equation needs every phonon to be real.", "There are imaginary modes at 2 of the 4 wavevectors that were calculated. The lowest calculated mode is 58i cm⁻¹ at Γ. It has 62% of its kinetic energy on O and 37% on Ca. O moves furthest. So the crystal would distort at 0 K, unless zero-point motion prevents it. Heat can make such a structure stable, which harmonic phonons can't show.", "The remaining notes are on the crystal's structure and ground state.", "Another structure of this formula, one from the Materials Project in space group P-1, lies 49 meV per atom below the crystal."]}, "run_times": {"this_property": ["Our DFT code, r²SCAN single point (27 atoms, 32 k-points): 30 s on 4 vCPUs (AMD EPYC).", "Our DFT code, r²SCAN single point, 159 runs: from 6 s (27 atoms, 32 k-points) to 31 s (54 atoms, 16 k-points) on 16 vCPUs, summing to 43 min.", "Our DFT code, r²SCAN DFPT permittivity and Born charges with their ground state (27 atoms, 25 k-points, further k-points of its own for the field's response): 19 s on 16 vCPUs (AMD EPYC).", "phonopy, phonon spectrum and thermal properties from given force constants (27 atoms): 8 s on 4 vCPUs (AMD EPYC).", "phonopy, phonon density of states from given force constants (27 atoms): 4 s on 4 vCPUs (AMD EPYC).", "Together these used 12 vCPU-hours."]}}